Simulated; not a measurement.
{"material": "amorphous Hf₀.₈Ta₀.₂O₁.₂₈N₀.₅₅ on 4H-SiC", "family": "amorphous insulators on GaN and silicon carbide", "design": {"channel": "4H-SiC", "host": "Hf", "guest": "Ta", "share": 0.2, "nitrogen": 0.3}, "what": "one cell of amorphous Hf₀.₈Ta₀.₂O₁.₂₈N₀.₅₅", "formula": "Hf28Ta7N19O45", "method": "Quenched from the melt with the learned potential PET-MAD, which also gave the vibrations, and relaxed with its cell in r²SCAN (our DFT code). The gap with vibrations is from one snapshot, so its difference from the gap at rest is noisy. A gap is at Γ. It passes over one filled level for every 20 anions, and up to as many empty ones that are spread over fewer than ten atoms. The optical permittivity is from r²SCAN in VASP.", "check_against_measurements": {"summary": "Barriers for holes were compared with 18 photoemission values from three groups, mostly of simple oxides on GaN. A change of insulator within one group's values was 0.63 eV off, against 1.03 eV for predicting no change, but among the metal oxides alone it was hardly better than predicting no change. Barriers for electrons failed the same check (1.6 eV off, no better than no change), and oxynitrides, the interface's own dipole and the other properties are unchecked.", "properties": {"barrier for holes": {"bar": "missed, with an error in a change of 0.63 eV, where 0.5 was allowed and predicting no change gives 1.03", "least_change_taken_as_resolved": "0.65 eV"}}, "failed": {"barrier for electrons": "an error in a change of 1.63 eV, against a bar of 0.50 and 1.60 for predicting no change"}}, "known_limit": "Against 12 measured cases on GaN and SiC, ten of this method's conduction edges were within about 0.8 eV, as often high as low. MgO's was about 3 eV too low, and that of an oxide of Al and Ti 1.5 eV too high. So a change in the barrier for electrons between insulators was no better than predicting none.", "caveats": ["By our own rule, a cell is partly crystallised if its cations' strongest Bragg peak is over half a perfect crystal's. Glassy ones have 0.15 to 0.4 of it, and some lie between.", "The hybrid's gaps of these glasses can miss those of real films by about 2 eV either way. Silica's is 9.9 eV against a measured 8.9 (Afanas'ev and Stesmans, 2000), and MgO's barriers on GaN are 2.3 eV for holes and 0.1 for electrons, against a measured 1.2 and 2.8 (Supardan and colleagues, 2019)."], "quench_ps": 14.1, "partly_crystallised": false, "density_g_cm3": 9.304, "optical_permittivity_zz": 5.056, "gap_ev": {"r2scan": 2.788, "hse06": 3.588, "dielectric_dependent_pbe0": 3.935, "dielectric_dependent_pbe0_with_vibrations": 3.552}, "cations": {"Hf": {"anions_around": 6.214, "median_bond_angstrom": 2.124}, "Ta": {"anions_around": 5.857, "median_bond_angstrom": 2.05}}, "largest_force_left_ev_angstrom": 0.045, "structure_from_learned_potential": {"lattice_angstrom": [[10.907, 0.0, 0.0], [0.0, 10.907, 0.0], [0.0, 0.0, 10.907]], "sites_fractional": [["Ta", 0.8985, 0.9282, 0.1971], ["O", 0.5004, 0.689, 0.943], ["N", 0.6906, 0.2377, 0.6308], ["Hf", 0.3274, 0.3915, 0.9982], ["Hf", 0.7038, 0.7233, 0.971], ["O", 0.1873, 0.0978, 0.7187], ["Ta", 0.7148, 0.1523, 0.2319], ["Hf", 0.9858, 0.4772, 0.0348], ["O", 0.5256, 0.7158, 0.6174], ["O", 0.9742, 0.1975, 0.7044], ["Hf", 0.086, 0.6597, 0.2629], ["N", 0.8457, 0.7757, 0.8604], ["O", 0.168, 0.5279, 0.3657], ["Hf", 0.2214, 0.9266, 0.1321], ["N", 0.1193, 0.091, 0.4792], ["O", 0.9074, 0.4545, 0.4565], ["O", 0.8248, 0.7955, 0.106], ["Ta", 0.1893, 0.7095, 0.6733], ["O", 0.1125, 0.8136, 0.7934], ["N", 0.0328, 0.3157, 0.163], ["Hf", 0.7058, 0.097, 0.5044], ["Hf", 0.5401, 0.308, 0.7367], ["O", 0.0151, 0.2765, 0.397], ["N", 0.6688, 0.3123, 0.8849], ["O", 0.8533, 0.0083, 0.5681], ["N", 0.5686, 0.4734, 0.6071], ["N", 0.5984, 0.7406, 0.1704], ["O", 0.0812, 0.1316, 0.9469], ["Hf", 0.662, 0.0992, 0.9552], ["O", 0.3305, 0.7788, 0.0883], ["Hf", 0.215, 0.9287, 0.4344], ["N", 0.2452, 0.3055, 0.419], ["Hf", 0.8473, 0.6194, 0.747], ["O", 0.987, 0.5804, 0.8707], ["Hf", 0.7324, 0.4007, 0.5235], ["Hf", 0.3362, 0.4202, 0.2986], ["Hf", 0.8198, 0.2734, 0.7736], ["Ta", 0.5936, 0.877, 0.2946], ["O", 0.6768, 0.6073, 0.8154], ["Hf", 0.7771, 0.6511, 0.2423], ["O", 0.8398, 0.7032, 0.5915], ["N", 0.2771, 0.7975, 0.5562], ["Ta", 0.4384, 0.1476, 0.2278], ["Hf", 0.5642, 0.6304, 0.4546], ["Hf", 0.8584, 0.8347, 0.4733], ["Hf", 0.1399, 0.1983, 0.2811], ["O", 0.4689, 0.8246, 0.3982], ["O", 0.4143, 0.9057, 0.7856], ["N", 0.5755, 0.1897, 0.1114], ["O", 0.2924, 0.2396, 0.9004], ["O", 0.4401, 0.4338, 0.8443], ["N", 0.7628, 0.2519, 0.3825], ["N", 0.9358, 0.7681, 0.31], ["N", 0.7748, 0.9777, 0.3294], ["O", 0.0174, 0.0672, 0.2119], ["O", 0.1634, 0.3314, 0.6497], ["Hf", 0.0076, 0.7606, 0.9353], ["Hf", 0.3462, 0.0837, 0.8163], ["O", 0.1894, 0.8124, 0.2837], ["O", 0.3074, 0.2783, 0.1611], ["Hf", 0.1142, 0.2679, 0.828], ["O", 0.6307, 0.9124, 0.9482], ["N", 0.7989, 0.051, 0.1039], ["N", 0.7663, 0.5548, 0.0577], ["O", 0.0676, 0.6423, 0.0814], ["O", 0.5695, 0.0769, 0.3406], ["O", 0.4395, 0.5762, 0.3246], ["O", 0.4898, 0.9623, 0.1571], ["O", 0.0446, 0.8685, 0.5326], ["O", 0.6926, 0.5161, 0.367], ["O", 0.3907, 0.2238, 0.6736], ["O", 0.9322, 0.5269, 0.2302], ["O", 0.0494, 0.8876, 0.0739], ["O", 0.5232, 0.127, 0.836], ["N", 0.3538, 0.0368, 0.5195], ["O", 0.0889, 0.5842, 0.6081], ["O", 0.8265, 0.1193, 0.8846], ["Hf", 0.0277, 0.034, 0.6265], ["Hf", 0.6657, 0.3943, 0.0486], ["O", 0.6086, 0.9653, 0.5719], ["N", 0.6961, 0.754, 0.3908], ["O", 0.3137, 0.9978, 0.9823], ["N", 0.797, 0.2969, 0.1477], ["Hf", 0.0912, 0.4262, 0.5063], ["O", 0.8341, 0.4387, 0.6825], ["Hf", 0.942, 0.1774, 0.0468], ["Hf", 0.4551, 0.8712, 0.975], ["Ta", 0.2629, 0.1858, 0.5528], ["Hf", 0.5005, 0.5913, 0.755], ["N", 0.2749, 0.0547, 0.2608], ["O", 0.4967, 0.4613, 0.0857], ["O", 0.9429, 0.3309, 0.9156], ["O", 0.1554, 0.4212, 0.9457], ["Hf", 0.4434, 0.635, 0.1359], ["O", 0.3161, 0.6329, 0.7547], ["O", 0.2848, 0.5209, 0.143], ["Ta", 0.8996, 0.3575, 0.2942], ["Hf", 0.4473, 0.8883, 0.5972], ["O", 0.471, 0.2897, 0.3232]]}, "structure_after_r2scan": {"lattice_angstrom": [[11.201, 0.091, 0.045], [0.091, 10.767, 0.088], [0.045, 0.088, 10.732]], "sites_fractional": [["Ta", 0.8973, 0.9211, 0.2009], ["O", 0.4909, 0.6957, 0.9449], ["N", 0.6986, 0.2358, 0.634], ["Hf", 0.3254, 0.3977, 0.997], ["Hf", 0.6939, 0.7274, 0.9748], ["O", 0.1977, 0.0961, 0.7218], ["Ta", 0.7158, 0.1545, 0.2384], ["Hf", 0.9919, 0.4743, 0.0279], ["O", 0.5147, 0.7138, 0.6142], ["O", 0.9804, 0.1774, 0.7152], ["Hf", 0.0855, 0.6602, 0.2525], ["N", 0.8388, 0.7737, 0.866], ["O", 0.1634, 0.5259, 0.3569], ["Hf", 0.2, 0.9428, 0.1177], ["N", 0.1254, 0.0817, 0.4874], ["O", 0.9092, 0.4565, 0.4519], ["O", 0.8048, 0.8021, 0.1167], ["Ta", 0.1835, 0.7216, 0.6618], ["O", 0.0932, 0.84, 0.7715], ["N", 0.0332, 0.3097, 0.1626], ["Hf", 0.7247, 0.0879, 0.5146], ["Hf", 0.5465, 0.313, 0.7324], ["O", 0.0106, 0.2677, 0.4004], ["N", 0.6748, 0.3151, 0.8842], ["O", 0.866, 0.9943, 0.5849], ["N", 0.5762, 0.4744, 0.6045], ["N", 0.5913, 0.7387, 0.1725], ["O", 0.0887, 0.1221, 0.9596], ["Hf", 0.6631, 0.1016, 0.9613], ["O", 0.328, 0.7936, 0.0956], ["Hf", 0.22, 0.9289, 0.4234], ["N", 0.2353, 0.3045, 0.4174], ["Hf", 0.8316, 0.613, 0.7548], ["O", 0.9833, 0.5796, 0.8596], ["Hf", 0.7389, 0.3993, 0.5231], ["Hf", 0.3327, 0.4179, 0.2979], ["Hf", 0.8257, 0.2658, 0.7742], ["Ta", 0.6018, 0.874, 0.2995], ["O", 0.6627, 0.616, 0.8164], ["Hf", 0.7772, 0.6458, 0.2422], ["O", 0.8393, 0.6911, 0.5945], ["N", 0.2845, 0.8039, 0.552], ["Ta", 0.4406, 0.1428, 0.2324], ["Hf", 0.5631, 0.6233, 0.4547], ["Hf", 0.8667, 0.8269, 0.4776], ["Hf", 0.1369, 0.1952, 0.2845], ["O", 0.4737, 0.8254, 0.3963], ["O", 0.4206, 0.9149, 0.7824], ["N", 0.5799, 0.2015, 0.1197], ["O", 0.2911, 0.2452, 0.8994], ["O", 0.4401, 0.4362, 0.8408], ["N", 0.7681, 0.2492, 0.3869], ["N", 0.9335, 0.7596, 0.308], ["N", 0.7853, 0.9765, 0.3424], ["O", 0.027, 0.0541, 0.2112], ["O", 0.1569, 0.3297, 0.652], ["Hf", 0.0029, 0.7617, 0.9203], ["Hf", 0.356, 0.0936, 0.8148], ["O", 0.1734, 0.8202, 0.2718], ["O", 0.3147, 0.2827, 0.1569], ["Hf", 0.1169, 0.2616, 0.8304], ["O", 0.6269, 0.9166, 0.9489], ["N", 0.8003, 0.0531, 0.1129], ["N", 0.7585, 0.5581, 0.0572], ["O", 0.0666, 0.6422, 0.0691], ["O", 0.577, 0.0725, 0.34], ["O", 0.4352, 0.5719, 0.3307], ["O", 0.4977, 0.9731, 0.1542], ["O", 0.0502, 0.8509, 0.527], ["O", 0.692, 0.5105, 0.3617], ["O", 0.3969, 0.2277, 0.6685], ["O", 0.9331, 0.5249, 0.2203], ["O", 0.0309, 0.8835, 0.0625], ["O", 0.5251, 0.137, 0.8458], ["N", 0.3598, 0.0411, 0.5024], ["O", 0.1056, 0.5865, 0.5948], ["O", 0.8267, 0.1143, 0.8924], ["Hf", 0.0404, 0.0122, 0.6424], ["Hf", 0.6617, 0.3955, 0.0508], ["O", 0.613, 0.9649, 0.5724], ["N", 0.6988, 0.7508, 0.3942], ["O", 0.3138, 0.0055, 0.9808], ["N", 0.8004, 0.299, 0.1469], ["Hf", 0.089, 0.4241, 0.5036], ["O", 0.8397, 0.4337, 0.6832], ["Hf", 0.9423, 0.1713, 0.0483], ["Hf", 0.4531, 0.8819, 0.9845], ["Ta", 0.2652, 0.1815, 0.5524], ["Hf", 0.4874, 0.6036, 0.7652], ["N", 0.2746, 0.0554, 0.2508], ["O", 0.4921, 0.4661, 0.0854], ["O", 0.9493, 0.3249, 0.9131], ["O", 0.1536, 0.4213, 0.9461], ["Hf", 0.4369, 0.6405, 0.1406], ["O", 0.3041, 0.6498, 0.7608], ["O", 0.2822, 0.5293, 0.1405], ["Ta", 0.9023, 0.3555, 0.2914], ["Hf", 0.452, 0.8944, 0.5929], ["O", 0.4607, 0.2832, 0.3345]]}, "run_times": ["r²SCAN and HSE06 on the channel's crystal in our DFT code (8 atoms): 8 s on 16 vCPUs (Intel Xeon).", "melt, quench and vibrations of the glass with PET-MAD, 6 runs (99 atoms): 2,297 to 2,352 s each on 4 vCPUs (AMD EPYC).", "r²SCAN relaxation of the glass in our DFT code, 6 runs (99 atoms): 277 to 513 s each on 16 vCPUs (Intel Xeon).", "levels of the glass in our DFT code, once with HSE06 and twice with dielectric-dependent PBE0, 6 runs (99 atoms): 551 to 1,464 s each on 16 vCPUs (Intel Xeon).", "melt and quench of the insulator on the channel with PET-MAD, 10 runs (277 atoms): 806 to 3,951 s each on 16 vCPUs (AMD EPYC, Intel Xeon).", "r²SCAN relaxation of the stack in our DFT code, 10 runs (373 atoms): 247 to 814 s each on 16 vCPUs (Intel Xeon)."]}